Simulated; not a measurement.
{"formula": "Sr3LaMn2W2O12", "space_group": "P1", "property": "electronic permittivity and Born charges", "method": {"name": "HSE06 perturbation theory, with the ions held, on the structure from r²SCAN+U (U = 1.7 eV on Mn and 3 eV on W), in its magnetic order", "program": "dft", "known_error": "In our tests of HSE06 on 15 magnetic insulators, beside four in which it gave no value or didn't finish, the electronic permittivity was typically 6% from the measured one, and no crystal's mean error was much over 10%, except in two compounds of Eu, whose values were 20 and 51% too high, but no tested crystal had a moment on a 4d or 5d metal."}, "notes": ["The indices and the reflectance, at normal incidence, hold well below the gap and above the vibrations, and the polarisability is by Clausius and Mossotti's relation. A single permittivity is a mean over directions, and the single index and the reflectance follow from the mean electronic permittivity. The principal indices are listed lowest first, and the birefringence is their spread.", "Tensors have x along a and y in the plane of a and b, and a Born tensor is that of the atom at its site's listed position, with a row for each direction of the field. An element's sites are numbered in the structure's order.", "The structure's stability wasn't tested in HSE06.", "The values leave out spin–orbit coupling.", "The remaining notes are on the crystal's structure and ground state.", "The gap in r²SCAN+U may be too narrow, but a U on Mo or W can also open a gap in a crystal that is really a metal.", "The magnetic orders were compared without spin–orbit coupling, which is strong on W, and can change which is lowest.", "r²SCAN+U can choose the wrong magnetic order, or give one to a crystal that really has none."], "caution": "Some of these results are doubtful; see the notes after them.", "values": {"electronic_permittivity": 4.65, "refractive_index": 2.16, "principal_refractive_indices": [2.127, 2.161, 2.181], "birefringence": 0.054, "reflectance_below_the_gap": 0.134, "electronic_polarisability_Å3_per_formula_unit": 34.2, "electronic_permittivity_tensor": [[4.63, -0.09, 0.04], [-0.09, 4.6, -0.02], [0.04, -0.02, 4.72]], "born_charges_e": [{"site": "Sr1", "mean": 2.56, "tensor": [[2.67, -0.14, 0.04], [-0.14, 2.6, -0.12], [-0.06, -0.11, 2.43]]}, {"site": "Sr2", "mean": 2.6, "tensor": [[2.62, -0.12, 0.09], [-0.15, 2.6, -0.01], [-0.09, -0.12, 2.57]]}, {"site": "Sr3", "mean": 2.55, "tensor": [[2.56, 0.08, 0.08], [0.15, 2.48, 0.06], [-0.03, 0.1, 2.61]]}, {"site": "La", "mean": 4.18, "tensor": [[4.37, 0.25, 0.22], [0.38, 4.08, 0.14], [-0.03, 0.3, 4.07]]}, {"site": "Mn1", "mean": 2.88, "tensor": [[2.86, 0.31, -0.21], [-0.16, 2.77, -0.01], [0.35, 0.07, 3.02]]}, {"site": "Mn2", "mean": 2.85, "tensor": [[2.76, -0.26, -0.33], [0.1, 3.02, -0.02], [0.24, -0.03, 2.79]]}, {"site": "W1", "mean": 5.83, "tensor": [[6.17, 0.86, -0.01], [0.93, 5.94, 0.21], [0.33, 0.27, 5.39]]}, {"site": "W2", "mean": 7.55, "tensor": [[7.21, -0.09, 0.11], [-0.16, 7.85, 0.22], [0.11, 0.06, 7.61]]}, {"site": "O1", "mean": -2.56, "tensor": [[-2.56, 0.02, 0.49], [0.03, -1.62, 0.06], [0.25, 0.05, -3.48]]}, {"site": "O2", "mean": -2.58, "tensor": [[-2.6, -1.09, -0.13], [-1.23, -3.39, -0.33], [-0.16, -0.26, -1.74]]}, {"site": "O3", "mean": -2.55, "tensor": [[-3.2, -1.17, -0.22], [-1.21, -2.69, -0.14], [-0.3, -0.13, -1.75]]}, {"site": "O4", "mean": -2.46, "tensor": [[-3.03, 0.89, -0.01], [0.79, -2.54, 0.14], [-0.08, 0.06, -1.83]]}, {"site": "O5", "mean": -2.61, "tensor": [[-2.51, 1.09, -0.22], [1.19, -3.38, 0.17], [-0.25, 0.19, -1.95]]}, {"site": "O6", "mean": -2.68, "tensor": [[-1.8, 0.02, 0.38], [-0.1, -2.18, -0.19], [0.37, -0.33, -4.07]]}, {"site": "O7", "mean": -2.56, "tensor": [[-1.78, 0, 0.47], [-0.05, -1.7, -0.17], [0.48, -0.18, -4.22]]}, {"site": "O8", "mean": -2.74, "tensor": [[-2.57, 1.06, -0.2], [1.14, -3.63, 0.63], [-0.16, 0.6, -2.02]]}, {"site": "O9", "mean": -2.56, "tensor": [[-3.19, 0.67, -0.44], [0.64, -2.56, -0.16], [-0.55, -0.13, -1.92]]}, {"site": "O10", "mean": -2.61, "tensor": [[-3.21, -1.15, -0.19], [-1.06, -2.78, -0.28], [-0.21, -0.23, -1.84]]}, {"site": "O11", "mean": -2.66, "tensor": [[-2.91, -1.13, -0.37], [-1.05, -3.17, -0.25], [-0.39, -0.31, -1.89]]}, {"site": "O12", "mean": -2.44, "tensor": [[-1.85, -0.09, 0.46], [-0.04, -1.68, 0.05], [0.2, 0.11, -3.78]]}]}, "structure": {"cell": {"a": 5.673, "b": 5.705, "c": 8.063, "alpha": 90.16, "beta": 89.86, "gamma": 90.68}, "sites": [["Sr", "1a", 0, 0, 0], ["Sr", "1a", 0.0194, 0.0764, 0.4974], ["Sr", "1a", 0.5084, 0.5668, 0.4946], ["La", "1a", 0.5083, 0.5009, 0.006], ["Mn", "1a", 0.0082, 0.5382, 0.7461], ["Mn", "1a", 0.5085, 0.0341, 0.2504], ["W", "1a", 0.0109, 0.5376, 0.2497], ["W", "1a", 0.5071, 0.0374, 0.7474], ["O", "1a", 0.0924, 0.5533, 0.0033], ["O", "1a", 0.2006, 0.8121, 0.2829], ["O", "1a", 0.2348, 0.8446, 0.7152], ["O", "1a", 0.2915, 0.3341, 0.2784], ["O", "1a", 0.3196, 0.3123, 0.7162], ["O", "1a", 0.4392, 0.0584, 0.9839], ["O", "1a", 0.5809, 0.0219, 0.5167], ["O", "1a", 0.6951, 0.7625, 0.7918], ["O", "1a", 0.7208, 0.7372, 0.2055], ["O", "1a", 0.7765, 0.2385, 0.7888], ["O", "1a", 0.8055, 0.2738, 0.204], ["O", "1a", 0.9426, 0.5202, 0.4909]], "relaxed_in": "r²SCAN+U (U = 1.7 eV on Mn and 3 eV on W)", "starting_structure": "a calculated one from the Materials Project"}, "ground_state": {"method": "r²SCAN+U", "program": "dft", "energy_above_hull_meV_per_atom": 12, "magnetic_order": "antiferromagnetic"}, "notes_on_the_results": {"notes": ["Where the gap without exact exchange is narrow or closed, as it is here, HSE06's electronic permittivity can be far off.", "The remaining notes are on the crystal's structure and ground state.", "The lowest calculated mixture of competing phases rests on the fitted energy of W, with which that metal's compounds are usually off by 0.1 eV for each of its atoms, and seldom by over 0.3. Alloys and other metal-rich compounds of W are left out in r²SCAN+U, and one of them might lower the mixture."]}, "run_times": {"this_property": ["HSE06 single point (40 atoms, 16 k-points, spin-polarised): 30 min on 16 vCPUs (AMD EPYC).", "HSE06 DFPT permittivity and Born charges with their ground state (40 atoms, 16 k-points, further k-points of its own for the field's response, spin-polarised): 26 min on 32 vCPUs (Intel Xeon).", "Together these used 22 vCPU-hours."]}}